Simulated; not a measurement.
{"formula": "InAl4S7", "space_group": "Pmn2_1", "property": "electric field gradients and quadrupole couplings", "method": {"name": "r²SCAN", "program": "dft", "known_error": "In our tests on 74 crystals, none a known magnet or with a U, 83 quadrupole couplings lay typically 10% from the measured ones, but small ones can be far off, and in four salts with nearly degenerate d orbitals Fe's Mössbauer splittings were mostly 1.6 to 3 times too large."}, "notes": ["The gradients are for atoms at rest. Vzz is the tensor's principal value of largest size. A coupling is the size of eQVzz/h, for the isotope's tabulated quadrupole moment Q (Stone, IAEA, INDC(NDS)-0833, 2021). A site's number counts its element's sites in the structure's order.", "Spin–orbit coupling is left out, which can move the gradients at and beside In. In our tests it moved some heavy elements' by next to nothing, and Bi's in Bi₂Se₃ by over half.", "The gradients are those of the magnetic state, whose order, uneven filling of the orbitals or slight distortion can give a site a gradient or an asymmetry that the structure's symmetry forbids. Where it makes a site's atoms differ, the largest is given. An NQR line leaves out the hyperfine field of that order, which would split it.", "The remaining notes are on the crystal's structure and ground state.", "r²SCAN can choose the wrong magnetic order, or give one to a crystal that really has none."], "caution": "The crystal's structure or ground state is in some doubt; see the notes after the results.", "structure": {"cell": {"a": 15.118, "b": 6.391, "c": 6.035}, "sites": [["In", "2a", 0, 0.0629, 0], ["Al", "4b", 0.1238, 0.3432, 0.4881], ["Al", "4b", 0.2446, 0.8214, 0.496], ["S", "2a", 0, 0.16, 0.5776], ["S", "4b", 0.1233, 0.6673, 0.6066], ["S", "4b", 0.126, 0.3202, 0.1105], ["S", "4b", 0.2448, 0.1621, 0.6153]], "relaxed_in": "r²SCAN", "starting_structure": "a calculated one from the Alexandria database"}, "values": {"sites": {"In": {"Vzz_1e21_V_per_m2": 1.93, "asymmetry": 0.76, "isotope": "115In", "quadrupole_coupling_size_MHz": 36.1, "highest_NQR_line_MHz": 5.72}, "Al1": {"Vzz_1e21_V_per_m2": -2.04, "asymmetry": 0.08, "Vzz_axis": "towards a neighbouring S", "isotope": "27Al", "quadrupole_coupling_size_MHz": 7.22, "highest_NQR_line_MHz": 2.16}, "Al2": {"Vzz_1e21_V_per_m2": -2.27, "asymmetry": 0.32, "Vzz_axis": "towards a neighbouring S", "isotope": "27Al", "quadrupole_coupling_size_MHz": 8.06, "highest_NQR_line_MHz": 2.37}, "S1": {"Vzz_1e21_V_per_m2": -7.97, "asymmetry": 0.18, "isotope": "33S", "quadrupole_coupling_size_MHz": 13.4, "highest_NQR_line_MHz": 6.73}, "S2": {"Vzz_1e21_V_per_m2": -8.15, "asymmetry": 0.64, "isotope": "33S", "quadrupole_coupling_size_MHz": 13.7, "highest_NQR_line_MHz": 7.29}, "S3": {"Vzz_1e21_V_per_m2": -6.74, "asymmetry": 0.25, "isotope": "33S", "quadrupole_coupling_size_MHz": 11.3, "highest_NQR_line_MHz": 5.72}, "S4": {"Vzz_1e21_V_per_m2": -7.86, "asymmetry": 0.09, "isotope": "33S", "quadrupole_coupling_size_MHz": 13.2, "highest_NQR_line_MHz": 6.61}}}, "ground_state": {"method": "r²SCAN", "program": "dft", "energy_above_hull_meV_per_atom": 69, "magnetic_order": "antiferromagnetic"}, "notes_on_the_results": {"notes": ["By Löwdin's projections, Al1's p orbital along the axis of Vzz holds 0.55 electrons, and the two across it 0.51 each on average; Al2's p orbital along the axis of Vzz holds 0.56 electrons, and the two across it 0.51 each on average. These counts move charge from anions to cations, so they compare only between sites with like neighbours, and to about 0.03 electron. In our tests an imbalance of under 0.2 electron followed the gradient poorly.", "The remaining notes are on the crystal's structure and ground state.", "Where a spin is spread over several atoms, as here, the gap in r²SCAN was typically about half of HSE06's in our tests."]}, "run_times": {"this_property": ["r²SCAN single point with electric field gradients (48 atoms, 40 k-points, spin-polarised): 74 s on 16 vCPUs (AMD EPYC).", "r²SCAN single point (48 atoms, 40 k-points, spin-polarised): 73 s on 16 vCPUs (AMD EPYC).", "Together these used 39 vCPU-minutes."]}}